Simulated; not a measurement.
{"formula": "Na6FeF8", "space_group": "Immm", "property": "magnetic ordering temperature, exchange couplings and magnons", "method": {"name": "r²SCAN+U (U = 2.5 eV on Fe) fit to collinear orders' energies, with a classical Monte Carlo", "program": "The DFT code and UppASD 6.0.2", "known_error": "On oxides and fluorides with a U it was mostly too low, and came within a quarter of the measured ordering temperature for 7 of 9 in our first test but only 1 of 11 in a second, where it gave 0.1 to 2 times the measured one, and it was far too high for a ferromagnetic iodide."}, "notes": ["These values belong to the calculated collinear order, which may well not be the real one, and another order would have others.", "The couplings are from the energies of collinear orders, with the relaxed crystal held. 8 runs were made, in cells of up to 30 atoms. The k-meshes have 24 to 30 points.", "The model leaves out anisotropy, which can hold a collinear order against a small gain.", "The Curie–Weiss temperature is much rougher than an ordering temperature, and can have the wrong sign where couplings compete.", "A coupling's neighbours are the number of such pairs that an atom of its first site has, on average.", "With the same couplings, quantum spins S would have mean-field and Curie–Weiss temperatures (S + 1)/S times as large as these classical ones.", "With a U the couplings and magnons may still be too strong. Classical spins order too low, which can hide that in the temperature.", "The remaining notes are on the crystal's structure and ground state.", "In our tests on five chlorides and bromides, the gap in r²SCAN with a U was up to 1.5 eV too narrow. We have tested no fluoride, whose gap may be several eV too narrow.", "r²SCAN+U can choose the wrong magnetic order, or give one to a crystal that really has none.", "With a U, an order of the d orbitals can distort a crystal far more than it really does."], "caution": "Some of these results are doubtful; see the notes after them.", "structure": {"cell": {"a": 6.467, "b": 6.53, "c": 9.21}, "sites": [["Na", "2a", 0, 0, 0], ["Na", "2c", 0.5, 0.5, 0], ["Na", "8k", 0.25, 0.25, 0.25], ["Fe", "2b", 0, 0.5, 0.5], ["F", "4i", 0, 0, 0.2493], ["F", "4j", 0.5, 0, 0.2282], ["F", "8n", 0.2778, 0.2259, 0]], "relaxed_in": "r²SCAN+U (U = 2.5 eV on Fe)", "starting_structure": "a calculated one, made by putting other elements into a structure from the Materials Project or the Crystallography Open Database and relaxing it with the learned potential PET-OMat"}, "values": {"curie_temperature_K": null, "mean_field_temperature_K": null, "curie_weiss_temperature_K": -0.98, "model_keeps_the_order": false, "magnon_bandwidth_meV": null, "mean_spins_with_what_they_induce_μB": {"Fe": 4.0}, "chief_couplings": [{"pair": "Fe–Fe", "distance_Å": 6.47, "neighbours": 2, "J_meV": -0.02}, {"pair": "Fe–Fe", "distance_Å": 6.51, "neighbours": 8, "J_meV": -0.02}, {"pair": "Fe–Fe", "distance_Å": 6.53, "neighbours": 2, "J_meV": -0.02}, {"pair": "Fe–Fe", "distance_Å": 9.19, "neighbours": 4, "J_meV": 0.0}]}, "ground_state": {"method": "r²SCAN+U", "program": "dft", "energy_above_hull_meV_per_atom": 11, "magnetic_order": "ferromagnetic", "kind_of_order_is_decided_in_this_method": false}, "notes_on_the_results": {"notes": ["They are fitted to E = −Σ J e·e over pairs of unit vectors, so a positive J favours parallel spins. There are 4 couplings, out to 9.2 Å, which take in those of longer bonds. They have as many terms as there are energies, so nothing tests the fit. One of the orders lies 0.17 meV per spin below the calculated order.", "All of one atom's couplings add up to: Fe −0.25 meV.", "Cooled in UppASD, the model ends in a spiral or canted state, 0.17 meV per spin below this order. In that state the Fe–Fe pairs at 6.51 Å that are parallel in this order have a mean cosine of 0.00, and the Fe–Fe pairs at 6.53 Å that are parallel in this order have a mean cosine of −1.00.", "In a classical Monte Carlo (UppASD) the cooled state orders at 0.12 K, against 0.33 K in mean field. Since that state isn't the collinear order that was calculated, neither of its temperatures is given as a value. In one direction its order has next to no stiffness, since its layers or chains are hardly coupled or since couplings cancel, and a lone layer or chain of such spins never quite orders. So the Monte Carlo's figure is only an estimate: the temperature at which the order spreads across the finite sample that was simulated, or across one of its layers. Whether and where the real crystal orders would depend on its anisotropy and on quantum fluctuations, which are left out.", "The remaining notes are on the crystal's structure and ground state.", "The crystal's structure is within 0.1 Å of space group Fm-3m.", "The crystal's relaxation began in space group Fm-3m with 15 atoms in the primitive cell, and didn't keep that symmetry.", "The magnetic order is undecided, since the lowest states are too close to rank with confidence.", "The gap depends on the order: in r²SCAN+U and on the same k-points, another state, with opposed spins and no net moment, has a gap that is 0.09 eV wider."]}, "run_times": {"this_property": ["r²SCAN+U single point, 6 runs (30 atoms, spin-polarised): from 5 s (24 k-points) to 18 s (30 k-points) on 16 vCPUs, summing to 80 s.", "r²SCAN+U single point, 2 runs (30 atoms, 24 k-points, spin-polarised): 48 to 60 s each on 4 vCPUs (Intel Xeon).", "UppASD, classical Heisenberg Monte Carlo temperature scan with the model's ground state (1 spin and 8 couplings per cell, supercells of some thousands of spins): 46 s on 16 vCPUs (Intel Xeon).", "Together these used 41 vCPU-minutes."]}}